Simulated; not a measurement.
{"formula": "ScRh4CuIn2", "space_group": "P4/mmm", "property": "Bader charges", "method": {"name": "r²SCAN, with Bader's analysis of the density", "program": "our DFT code", "known_error": "In our tests on over 100 crystals, our DFT code's and VASP's mean charges of an element differed by 0.01 e in the median, and by about 0.3 e at most, in perchlorates, where our DFT code's match a calculation with all the electrons."}, "notes": ["Sites are numbered by element in the order of the structure's list, and are given only where an element's atoms differ by 0.05 e or more.", "A Bader charge is not an oxidation state: in a salt it's usually smaller, and in an alloy it also counts how the atoms share the space.", "Our own script averages the atoms' charges, and gives any maximum of the density on a bond between two like atoms of a non-metal or metalloid to those atoms.", "Electrons between the atoms, as in an electride, count as an atom's unless the density has a maximum there."], "values": {"mean_charges_e": {"Sc": 1.6, "Rh": -0.73, "Cu": 0.16, "In": 0.57}, "charges_of_unlike_sites_e": {"In1": 0.64, "In2": 0.51}, "mean_basin_volumes_Å3": {"Sc": 9.6, "Rh": 18.1, "Cu": 11.8, "In": 14.8}}, "structure": {"cell": {"a": 4.435, "c": 6.282}, "sites": [["Sc", "1a", 0, 0, 0], ["Rh", "4i", 0, 0.5, 0.2587], ["Cu", "1d", 0.5, 0.5, 0.5], ["In", "1b", 0, 0, 0.5], ["In", "1c", 0.5, 0.5, 0]], "relaxed_in": "r²SCAN", "starting_structure": "a calculated one from the Open Quantum Materials Database"}, "ground_state": {"method": "r²SCAN", "program": "our DFT code", "energy_above_hull_meV_per_atom": 8, "magnetic_order": "none"}, "run_times": {"this_property": ["Our DFT code, r²SCAN single point with Bader charges (8 atoms, 720 k-points): 24 s on 4 vCPUs (AMD EPYC)."]}}